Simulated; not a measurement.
{"formula": "BaZnSnF6", "space_group": "P3", "property": "elastic stiffness", "method": {"name": "r²SCAN, from the stresses under strains of about 1% with the atoms relaxed, at 0 K", "program": "dft", "known_error": "In our tests of r²SCAN on semiconductors and insulators without moments, the bulk modulus was typically 6% from the measured one (167 crystals), and the shear modulus 4%, mostly too high (57)."}, "notes": ["The constants are the independent ones, in Voigt's notation, with x along a and y in the plane of a and b.", "The first three moduli are a polycrystal's, as Hill's means of Reuss's and Voigt's bounds, and they give the sound speeds and the Debye temperature. The hydrostatic bulk modulus is a single crystal's, in the limit of zero pressure. The minimum conductivity is Cahill's estimate of what vibrations alone would carry in the same solid fully disordered, at high temperature, and isn't the crystal's.", "An elastically stable crystal can still have unstable vibrations.", "The values leave out spin–orbit coupling.", "The remaining notes are on the crystal's structure and ground state.", "The gap of a halide in r²SCAN is typically 25 to 35% too narrow, by our tests."], "structure": {"cell": {"a": 5.852, "c": 4.541}, "sites": [["Ba", "1a", 0, 0, 0], ["Zn", "1b", "1/3", "2/3", 0.3567], ["Sn", "1c", "2/3", "1/3", 0.4383], ["F", "3d", 0.1032, 0.7852, 0.5371], ["F", "3d", 0.4678, 0.0173, 0.1078]], "relaxed_in": "r²SCAN", "starting_structure": "a calculated one from the Alexandria database"}, "values": {"bulk_modulus_GPa": 49.1, "shear_modulus_GPa": 22.6, "young_modulus_GPa": 58.7, "poisson_ratio": 0.3, "elastically_stable": true, "elastic_constants_GPa": {"C11": 89.2, "C12": 44.1, "C13": 33.3, "C33": 57.8, "C44": 25.4, "C14": 0.1, "C15": 3.5}, "density_g_per_cm3": 5.37, "hydrostatic_bulk_modulus_GPa": 47.4, "bulk_modulus_bounds_GPa": [47.4, 50.8], "shear_modulus_bounds_GPa": [22.1, 23.0], "universal_anisotropy_index": 0.29, "bulk_over_shear_modulus": 2.18, "young_moduli_along_x_y_z_GPa": [60.3, 60.3, 41.2], "linear_compressibilities_along_x_y_z_per_TPa": [4.47, 4.47, 12.2], "longitudinal_sound_speed_km_per_s": 3.84, "transverse_sound_speed_km_per_s": 2.05, "mean_sound_speed_km_per_s": 2.29, "debye_temperature_K": 277, "minimum_lattice_thermal_conductivity_W_per_m_K": 0.73}, "ground_state": {"method": "r²SCAN", "program": "dft", "energy_above_hull_meV_per_atom": 49, "magnetic_order": "none"}, "run_times": {"this_property": ["r²SCAN relaxation in a fixed cell for the elastic constants, 5 runs (9 atoms, 175 k-points): from 8 s (4 steps) to 22 s (6 steps) on 16 vCPUs (AMD EPYC), summing to 82 s."]}}